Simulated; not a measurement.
{"formula": "Cu2NiMn3O8", "space_group": "R-3m", "property": "magnetic ground state among collinear orders", "method": {"name": "r²SCAN", "program": "dft", "known_error": "On insulators without a U in our tests, it told rightly whether a magnet has a net moment or is an antiferromagnet in 124 of 135, missed measured ordered moments by 0.4 μB on average, and gave an order to 9 of 22 that really have none. Its competing phases and elements may have used any of our builds. Put on one zero, their energies agreed within 0.13 meV per atom in nine of ten, but about one magnetic run in fifty ended in another state."}, "notes": ["The moments are spins alone, and a site's is that within a sphere whose radius is about 0.4 of its atom's shortest bond.", "A label such as O2 counts that element's sites, in the structure's order."], "caution": "Some of these results are doubtful; see the notes after them.", "structure": {"cell": {"a": 5.792, "c": 14.433}, "sites": [["Cu", "6c", 0, 0, 0.3753], ["Ni", "3a", 0, 0, 0], ["Mn", "9d", 0.5, 0, 0.5], ["O", "6c", 0, 0, 0.2384], ["O", "18h", 0.151, 0.849, 0.0941]], "relaxed_in": "r²SCAN", "starting_structure": "a calculated one from the Materials Project"}, "values": {"magnetic_order": "ferrimagnetic", "kind_of_order_is_decided_in_this_method": true, "net_moment_μB_per_formula_unit": 7.0, "magnetisation_T": 0.58, "site_moments_μB": {"Cu": -0.15, "Ni": -1.57, "Mn": 2.68, "O2": -0.05}, "list_of_orders": [{"order": "the ground state's order (spins opposed in none of the Mn–Mn pairs at 2.90 Å, all of the Mn–Ni pairs at 2.93 Å and none of the Mn–Mn pairs at 5.02 Å)", "energy_meV_per_magnetic_atom": -38}, {"order": "spins opposed in none of the Mn–Mn pairs at 2.90 Å, half of the Mn–Ni pairs at 2.93 Å and none of the Mn–Mn pairs at 5.02 Å", "energy_meV_per_magnetic_atom": -18.1}, {"order": "spins opposed in 2/3 of the Mn–Mn pairs at 2.90 Å, 2/3 of the Mn–Ni pairs at 2.93 Å and 1/3 of the Mn–Mn pairs at 5.02 Å", "energy_meV_per_magnetic_atom": -6.6}, {"order": "parallel spins", "energy_meV_per_magnetic_atom": 0}]}, "measured": ["Measured on CuNi0.5Mn1.5O4 (alloy, spinel): saturation moment per atom 0.45 μB (4.2 K)."], "ground_state": {"method": "r²SCAN", "program": "dft", "energy_above_hull_meV_per_atom": 0}, "notes_on_the_results": {"notes": ["By their coarse meshes of k-points, the list's energies can be several meV off.", "Spins are parallel out to 2.90 Å, and opposed in all of the Mn–Ni pairs at 2.93 Å.", "This is the lowest state found from 15 collinear starts. The list's distances and energies, per Ni or Mn atom, are from rougher runs with fewer k-points, on the structure relaxed from parallel spins. With the two compared states relaxed and with the full k-points, this state lies 39 meV per Ni or Mn atom below parallel spins. The list leaves out further states, from −1.6 up.", "Without a U, the gap in r²SCAN of a compound with moments on an open d shell can be several times too narrow."]}}